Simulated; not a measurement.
{"subject": "Diffusion of one Rh adatom on Rh(111) with Ag in a quarter of its top layer", "series": ["Rh adatoms on Rh(111), with a solute in a quarter of its top layer, in which the solute changes"], "substrate": "The cell has Ag₄Rh₆₀ and one adatom, in 10.69 × 10.69 Å at 60°, and is 22.1 Å high. It was cut from the fcc crystal (a = 3.780 Å in PBEsol), with close-packed rows along x, and its lowest 32 atoms are held. The added element's arrangement is a chosen model, p(2×2), and wasn't compared with others, such as mixed, clustered or misfitted ones. The clean slab was relaxed in each semilocal method, also from one random shake, which found nothing lower by over 0.02 eV. No other reconstruction was tried, whatever the real face does.", "method": {"PBEsol": "Plane-wave PAW in the DFT code, with a cutoff of 420 eV (the middle of a smooth one), 3 × 3 k-points centred on Γ, Gaussian smearing of 0.15 eV extrapolated to zero, and a dipole correction. Spin is collinear, with a free moment. Each site and saddle is converged to 0.03 eV/Å on DFT's own forces, and each saddle's DFT curvature along its path is negative or nearly zero, unless a doubt says otherwise. Forces had an SCF tolerance of 1e-6 eV an atom, which is looser than the default. Each energy had the default, and the program's search for lower electronic states. In a magnetic slab that search keeps the order of the slab's moments.", "r²SCAN+rVV10": "Converged in the same way at its own lattice constant (+0.2%), with a cutoff of 450 eV. PBEsol's points didn't give its barriers, so it had a search of its own, from those paths.", "RPBE": "Converged in the same way at its own lattice constant (+1.9%), with a cutoff of 420 eV. Its points began at PBEsol's, and it had no search of its own for other sites or paths.", "search": "The learned potential PET-MAD-S v1.6.0, corrected to this case's 25 PBEsol points, proposed the structures. From 9 unlike places it found 2 sites and traced 1 path between sites, and 5 exchanges with one surface atom, of which DFT followed the lowest if it came within about 0.6 eV of the hops. Every energy here is DFT's, but which sites a saddle joins, and the stability of each point in other directions, rest on that corrected potential.", "left_out": "The energies have no zero-point or thermal part, and no spin–orbit coupling. The cell is neutral, and the surface has no defects but those named."}, "known_errors": ["No measurement on a strained, capped, alloyed or partly covered metal was compared. Against 87 measured barriers on flat faces, mostly of metals, r²SCAN+rVV10's median error is 26% (0.08 eV), more often too high than too low, which misses our mark of 20%. Between cases that share an adatom or a substrate and differ by over 0.1 eV, it has the right order in 169 of 186 pairs, with a mean error of 47% of the mean difference. The measurements have errors too, and those of different laboratories sometimes differ severalfold. On the 67 that all three have, the median errors are 25% in r²SCAN+rVV10, 26% in PBEsol and 19% in RPBE.", "Against 26 measured adsorption energies of metal atoms, nearly all on metals, r²SCAN+rVV10's median error is 26% (0.53 eV; always guessing the measured median gives 15%), and it binds too strongly in 21. That misses our mark of 10%.", "A harder search from other starts, begun on another potential, was made for 24 random cases of this sort. It changed none of 31 barriers by over 0.03 eV, and 2 more had a value in only one of the searches. Rearranged structures are only met by chance, and it met one over 0.1 eV below the usual search's lowest in 1 of those cases. In one its lowest site was 1.6 eV (20%) higher.", "In 15 random cases on flat metals, two more layers with a finer k-mesh and more vacuum changed barriers by a mean of 0.01 eV (2% of their mean size) and at most 0.03 eV, and adsorption energies by a mean of 0.04 eV (1% or less of their mean size) and at most 0.14 eV. In 1 case the larger cell gave no barrier. In one more the two cells' lowest sites were unlike structures, 2.8 eV apart.", "In 11 random cases on flat metals, a wider cell changed barriers by a mean of 0.01 eV (3% of their mean size) and at most 0.07 eV, and adsorption energies by a mean of 0.04 eV (1% of their mean size) and at most 0.11 eV. In one more the two cells' lowest sites were unlike structures, 1.1 eV apart."], "meanings": "An adsorption energy is from the clean slab and the free atom, and is negative where the atom binds. A barrier for hopping is the highest saddle on the lowest route that was found from the adatom's lowest site to a copy of it, less that site's energy. A structure counts as rearranged, and not as a site, if an atom of the slab has left its place, or if the adatom lies over 2 Å below where it would touch the slab from above (by covalent radii). In an exchange the adatom takes a surface atom's place, and that atom becomes the adatom. Its barrier also counts from the lowest site.", "doubts": ["Some of these results are doubtful; see the notes after them."], "energies_eV": {"barrier for hopping, in the easiest direction": {"PBEsol": 0.975, "r²SCAN+rVV10": 0.847, "RPBE": 0.905}, "barrier for exchange with a surface atom": {"PBEsol": 1.516, "r²SCAN+rVV10": 1.337, "RPBE": 1.212}, "adsorption energy": {"PBEsol": -5.152, "r²SCAN+rVV10": -4.339, "RPBE": -3.858}}, "agreement_between_methods": ["The barrier for hopping spans 0.128 eV among these 3 methods, or 14% of their mean size.", "The adsorption energy spans 1.294 eV among these 3 methods, or 29% of their mean size.", "Of the easiest hop and exchange, the easiest hop is lower in PBEsol, r²SCAN+rVV10 and RPBE.", "They agree on the sign of each energy that more than one of them gives."], "rates_per_second": {"about": "At 25, 100, 250 and 400 °C, for crossing one copy of that saddle from the site that its barrier counts from, by transition-state theory with no tunnelling or recrossing. Every method takes PBEsol's prefactors, which treat the adatom alone, on a held slab, as a quantum harmonic oscillator. The prefactors haven't been checked against measurements, and an error of 0.1 eV in a barrier changes a rate 49-fold at 25 °C and 5.6-fold at 400 °C.", "hopping, in the easiest direction": {"prefactor": "2.3e12, 2.3e12, 2.3e12, 2.3e12 (from vibrations of 2.7, 2.7 and 6.0 THz at the site, and 3.2 and 5.9 THz across the saddle)", "PBEsol": "7.6e-5, 1.6e-1, 9.2e2, 1.1e5", "r²SCAN+rVV10": "1.1e-2, 8.3e0, 1.6e4, 1.0e6", "RPBE": "1.2e-3, 1.4e0, 4.4e3, 3.8e5", "fastest_over_slowest": "1.5e2, 54, 17, 9.1"}, "exchange with a surface atom": {"prefactor": "2.3e12, 2.3e12, 2.3e12, 2.3e12 (assumed to be that for hopping in the easiest direction, so these rates may be tenfold off or more)", "PBEsol": "5.4e-14, 7.7e-9, 5.7e-3, 1.0e1", "r²SCAN+rVV10": "5.8e-11, 2.0e-6, 3.0e-1, 2.2e2", "RPBE": "7.5e-9, 9.8e-5, 4.8e0, 1.9e3", "fastest_over_slowest": "1.4e5, 1.3e4, 8.5e2, 1.9e2"}}, "routes_in_PBEsol": {"barrier for hopping, in the easiest direction": "Routes of this height span the whole plane. On the corrected potential one of them has 2 moves, of 3.1 and 3.1 Å, and advances by (2.7, -4.6) Å.", "barrier for exchange with a surface atom": "On the corrected potential the Rh atom that is pushed out ends 3.1 Å from where the adatom was."}, "sites_and_saddles_in_PBEsol": {"lowest site": {"place": "an fcc hollow (above no atom of the second layer)", "nearest_neighbours_A": "3 Rh at 2.46", "height_over_the_clean_slab's_outermost_atom_A": 1.57, "most_displaced_atom_of_the_slab": "Ag, by 0.06 Å", "adatom's_Bader_charge_e": -0.01, "adatom's_Hirshfeld_moment_muB": 0.0, "change_in_the_work_function_eV": -0.4, "atoms_around_the_adatom_A": "Rh 0.00 0.00 0.00; Rh 1.36 -0.79 -1.89; Rh -1.37 -0.79 -1.89; Rh 0.00 1.58 -1.89; Ag 0.00 -3.08 -1.51; Ag 2.67 1.54 -1.51; Ag -2.67 1.54 -1.51"}, "saddle of the hop": {"energy_over_the_lowest_site_eV": 0.975, "place": "0.5 Å from a bridge", "nearest_neighbours_A": "1 Rh at 2.30, 1 Ag at 2.58", "height_over_the_clean_slab's_outermost_atom_A": 1.66, "most_displaced_atom_of_the_slab": "Ag, by 0.13 Å", "adatom's_Bader_charge_e": 0.02, "adatom's_Hirshfeld_moment_muB": 0.54, "cell's_moment_muB": 0.79, "change_in_the_work_function_eV": -0.38, "adatom's_rough_share_of_the_motion_along_the_path": 0.96, "atoms_around_the_adatom_A": "Rh 0.00 0.00 0.00; Rh 0.48 -0.80 -2.10; Ag -0.93 1.69 -1.71; Rh -2.15 -0.71 -1.95; Rh 1.74 1.57 -1.95; Rh -0.89 -3.06 -2.01; Rh 3.14 -0.75 -2.01; Ag 1.79 -3.05 -1.61"}, "saddle of the exchange": {"energy_over_the_lowest_site_eV": 1.516, "nearest_neighbours_A": "1 Rh at 2.31, 2 Rh at 2.39", "height_over_the_clean_slab's_outermost_atom_A": 1.16, "most_displaced_atom_of_the_slab": "Rh, by 1.83 Å, with its neighbours 1 Rh at 2.31, 2 Rh at 2.43 Å", "adatom's_Bader_charge_e": 0.0, "adatom's_Hirshfeld_moment_muB": 0.26, "cell's_moment_muB": 0.67, "change_in_the_work_function_eV": -0.18, "adatom's_rough_share_of_the_motion_along_the_path": 0.45, "atoms_around_the_adatom_A": "Rh 0.00 0.00 0.00; Rh 0.00 -2.31 -0.01; Rh -1.46 1.14 -1.52; Rh 1.46 1.14 -1.52; Ag -2.55 -1.27 -1.09; Ag 2.55 -1.27 -1.09; Ag 0.00 3.38 -1.12; Rh 0.00 0.26 -3.62; Rh -1.37 -3.64 -1.52; Rh 1.37 -3.64 -1.52"}, "other site 1": {"energy_over_the_lowest_site_eV": 0.058, "place": "an hcp hollow (above an atom of the second layer)", "nearest_neighbours_A": "3 Rh at 2.44", "height_over_the_clean_slab's_outermost_atom_A": 1.5, "most_displaced_atom_of_the_slab": "Rh, by 0.08 Å", "adatom's_Bader_charge_e": 0.0, "adatom's_Hirshfeld_moment_muB": 0.0, "change_in_the_work_function_eV": -0.4, "atoms_around_the_adatom_A": "Rh 0.00 0.00 0.00; Rh 1.40 0.81 -1.83; Rh 0.00 -1.62 -1.83; Rh -1.40 0.81 -1.83; Ag 2.67 -1.54 -1.45; Ag 0.00 3.09 -1.45; Ag -2.67 -1.54 -1.45; Rh 0.00 0.00 -4.01"}}, "in_the_other_searches": {"r²SCAN+rVV10": {"lowest site": {"place": "an hcp hollow (above an atom of the second layer)", "nearest_neighbours_A": "3 Rh at 2.46", "size_of_the_adatom's_moment_muB": 1.39}, "saddle of the easiest hop": {"place": "0.5 Å from a bridge", "nearest_neighbours_A": "1 Rh at 2.32, 1 Ag at 2.61", "size_of_the_adatom's_moment_muB": 1.36}}}, "clean_surface": {"work_function_eV": {"PBEsol": 5.2, "r²SCAN+rVV10": 5.09, "RPBE": 4.83}, "top_layer's_d_band_centre_from_the_Fermi_level_eV": {"PBEsol": {"Ag": -3.85, "Rh": -1.74}}, "largest_Hirshfeld_moment_of_an_atom_muB": {"PBEsol": 0.0, "r²SCAN+rVV10": 0.67, "RPBE": 0.0}}, "free_atom": {"moment_muB": {"PBEsol": 3.0, "r²SCAN+rVV10": 3.0, "RPBE": 3.0}}, "notes_on_the_results": {"doubts": ["The methods give the adatom unlike spins at its lowest site, with 0.0 μB in PBEsol, 1.4 μB in r²SCAN+rVV10 and 0.0 μB in RPBE.", "The clean slab is magnetic in r²SCAN+rVV10 (up to 0.67 μB on an atom), but not in PBEsol and RPBE. That magnetism may be an error of the functional, which its values then carry."]}, "run_times": ["r²SCAN+rVV10 relaxation of a bulk metal in the DFT code (1 atoms): 9 s on 8 vCPUs (AMD EPYC).", "r²SCAN+rVV10 relaxation of a clean slab (64 atoms): 1,830 s on 16 vCPUs (Intel Xeon).", "PBEsol relaxation of a bulk metal in the DFT code (1 atoms): 8 s on 8 vCPUs (AMD EPYC).", "PBEsol relaxation of a clean slab, 2 runs (64 atoms): 42 to 485 s each on 16 vCPUs (AMD EPYC, Intel Xeon).", "search for sites and paths on the learned potential PET-MAD-S v1.6.0 (65 atoms): 249 s on 8 vCPUs (Intel Xeon).", "PBEsol single points that steer the search in the DFT code, 8 runs (65 atoms): 118 to 244 s each on 16 vCPUs (AMD EPYC, Intel Xeon).", "search for sites and paths on the learned potential PET-MAD-S v1.6.0, corrected to the DFT points so far, 5 runs (65 atoms): 187 to 740 s each on 8 vCPUs (AMD EPYC, Intel Xeon).", "PBEsol points that settle a minimum, and its search for lower states, in the DFT code, 2 runs (65 atoms): 325 to 329 s each on 16 vCPUs (AMD EPYC, Intel Xeon).", "PBEsol points that settle a saddle, and its search for lower states, in the DFT code, 2 runs (65 atoms): 262 to 1,017 s each on 16 vCPUs (AMD EPYC, Intel Xeon).", "PBEsol single point of a clean slab, with the search for lower states, in the DFT code (64 atoms): 416 s on 16 vCPUs (Intel Xeon).", "PBEsol states of a free atom in the DFT code (1 atoms): 15 s on 8 vCPUs (AMD EPYC).", "PBEsol single points for the adatom's vibrations in the DFT code, 2 runs (65 atoms): 171 to 393 s each on 16 vCPUs (AMD EPYC, Intel Xeon).", "r²SCAN+rVV10 single point of a clean slab, with the search for lower states, in the DFT code (64 atoms): 408 s on 16 vCPUs (Intel Xeon).", "r²SCAN+rVV10 states of a free atom in the DFT code (1 atoms): 35 s on 8 vCPUs (AMD EPYC).", "r²SCAN+rVV10 points that settle a minimum, and its search for lower states, in the DFT code, 2 runs (65 atoms): 663 to 1,573 s each on 16 vCPUs (Intel Xeon).", "r²SCAN+rVV10 points that settle a saddle, and its search for lower states, in the DFT code, 2 runs (65 atoms): 710 to 767 s each on 16 vCPUs (AMD EPYC).", "r²SCAN+rVV10 single points that steer the search in the DFT code, 4 runs (65 atoms): 371 to 632 s each on 16 vCPUs (AMD EPYC, Intel Xeon).", "RPBE relaxation of a bulk metal in the DFT code (1 atoms): 8 s on 8 vCPUs (AMD EPYC).", "RPBE relaxation of a clean slab, 2 runs (64 atoms): 110 to 365 s each on 16 vCPUs (Intel Xeon).", "RPBE single point of a clean slab, with the search for lower states, in the DFT code (64 atoms): 401 s on 16 vCPUs (AMD EPYC).", "RPBE states of a free atom in the DFT code (1 atoms): 13 s on 8 vCPUs (AMD EPYC).", "RPBE points that settle a minimum, and its search for lower states, in the DFT code, 2 runs (65 atoms): 533 to 623 s each on 16 vCPUs (Intel Xeon).", "RPBE points that settle a saddle, and its search for lower states, in the DFT code, 2 runs (65 atoms): 611 to 615 s each on 16 vCPUs (AMD EPYC, Intel Xeon)."]}